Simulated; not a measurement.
{"formula": "DyFeO3", "space_group": "Pnma", "property": "relaxed structure and ground state", "method": {"name": "RPBE", "program": "our DFT code", "in_general": "The crystal is relaxed with density functional theory in our DFT code, a plane-wave PAW code, using RPBE, a GGA functional, with spin. DFT starts from a learned potential's guess (PET-MAD or PET-OMat) where that lies near the starting structure, and from the starting structure too where the guess goes far. A few collinear magnetic orders are tried wherever a moment survives, and the relaxation keeps the starting symmetry unless such an order lowers it. All this is at 0 K, for perfectly ordered crystals, without zero-point energy, spin–orbit coupling, a Hubbard U or long-range dispersion forces.", "caveats": ["Holding 4f in the core can leave false steps in formation energy against La and Lu, which keep it in the valence. We haven't measured them in RPBE. A frozen 4f shell overstates the lanthanides' contraction. In our r²SCAN tests against measured cells, insulators' volumes were typically 2% too large with Pr or Nd and 1 to 2% too small with Dy to Tm, against 0.5% too large with Y, La or Lu.", "Our PAW files hold the 4f electrons of Dy in the core, as those of a trivalent ion, so its 4f moments and levels are left out unless a method treats that shell by name."]}, "notes": ["Dy is calculated as trivalent, with its 4f electrons held in the core, so their moment and levels are left out. Its PAW file is pslibrary's, regenerated by Quantum ESPRESSO 7.5's atomic code with an added f projector that was set by agreement with VASP.", "Holding 4f in the core can leave false steps in formation energy against La and Lu, which keep it in the valence. We haven't measured them in RPBE. A frozen 4f shell overstates the lanthanides' contraction. In our r²SCAN tests against measured cells, insulators' volumes were typically 2% too large with Pr or Nd and 1 to 2% too small with Dy to Tm, against 0.5% too large with Y, La or Lu."], "structure": {"cell": {"a": 5.694, "b": 7.743, "c": 5.337}, "sites": [["Dy", "4c", 0.0717, 0.25, 0.4791], ["Fe", "4a", 0, 0, 0], ["O", "4c", 0.4584, 0.25, 0.6156], ["O", "8d", 0.194, 0.5594, 0.6946]], "relaxed_in": "RPBE", "starting_structure": "a measured one from the Crystallography Open Database", "before_relaxation": {"space_group": "Pnma", "cell": {"a": 5.596, "b": 7.629, "c": 5.301}, "sites": [["Dy", "4c", 0.0666, 0.25, 0.4828], ["Fe", "4a", 0, 0, 0], ["O", "4c", 0.4626, 0.25, 0.6081], ["O", "8d", 0.1967, 0.5557, 0.6925]]}}, "values": {"volume_Å3_per_atom": 11.76, "density_g_per_cm3": 7.52, "formation_energy_eV_per_atom": -2.271, "band_gap_eV": 0.75, "least_direct_gap_eV": 0.75, "magnetic_order_without_4f_moments": "antiferromagnetic", "net_spin_moment_without_4f_moments_μB_per_formula_unit": 0.0, "largest_atomic_spin_moment_without_4f_moments_μB": 3.61}, "measured": ["Measured at 293 K: a = 5.596 Å, b = 7.629 Å and c = 5.301 Å (Streltsov and Ishizawa, Acta Crystallographica B, 1999; COD 2003125). The relaxed volume is 4.0% larger. In the measured cell, the relaxed fractional coordinates put every atom within 0.05 Å of its measured place."], "notes_on_the_results": {"notes": ["Relaxed DyFeO₃: space group Pnma, 20 atoms in the primitive cell, 11.76 Å³ per atom, 7.52 g/cm³", "Neighbours: Dy has 8 O at 2.26 to 2.75 Å [1 more O at 3.24 Å]. Fe has 6 O (2 at 2.02, 2 at 2.05 and 2 at 2.08 Å) [FeO₆ octahedron]. O1 has 2 Fe at 2.05 Å (142° apart) and 2 Dy at 2.26 and 2.32 Å. O2 has 2 Fe at 2.02 and 2.08 Å (144° apart) and 3 Dy (1 at 2.31, 1 at 2.50 and 1 at 2.75 Å). The shortest Dy–Fe distance is 3.12 Å, Dy–Dy 3.75 Å and Fe–Fe 3.87 Å.", "Formation energy: −2.271 eV per atom, from hcp Dy (space group P6_3/mmc), ferromagnetic bcc Fe (space group Im-3m) and O₂ molecules.", "Magnetism: antiferromagnetic, with no net moment. Spins are opposed in all of the Fe–Fe pairs at 3.87 Å and in all at 3.90 Å. The spins form alternating (110) layers, 2.3 Å apart. The pairs that O bridges at over 140° are Fe–O–Fe at 3.87 Å (142°) and 3.90 Å (144°), all opposed. The moments within atomic spheres, whose radii are about 0.4 of each atom's shortest bond and so grow with it, are Fe ±3.61 μB. Dy's 4f moment is left out, since its 4f electrons are held in the core.", "This is the lowest state found from 30 collinear starts. On one structure close to the final one, rougher runs with fewer k-points give the states these energies in meV per Fe, by the share of Fe–Fe pairs that are opposed: this order (all at 3.87 Å and all at 3.90 Å), −283; none at 3.87 Å and all at 3.90 Å, −196; half at 3.87 Å and half at 3.90 Å, −139; none at 3.87 Å and half at 3.90 Å, −96; parallel, 0. With each relaxed and with the full k-points, this state lies 246 meV per Fe below parallel spins. The list leaves out further states, from −86 up. In the list, the state at 0 is a metal.", "Band gap (RPBE): 0.75 eV, direct, at the zone-boundary point k = (0, 0.5, 0.5). Here k is in the reciprocal axes of the conventional cell."]}, "run_times": {"this_calculation": ["Our DFT code, RPBE single point, 22 runs: from 12 s (20 atoms, 72 k-points, light settings) to 2.1 min (40 atoms, 36 k-points, spin-polarised, light settings) on 4 vCPUs, summing to 11 min.", "Our DFT code, RPBE single point, 17 runs (spin-polarised): from 8 s (40 atoms, 36 k-points, light settings) to 36 s (20 atoms, 420 k-points) on 16 vCPUs, summing to 6.7 min.", "Our DFT code, RPBE relaxation, 5 runs (20 atoms, spin-polarised): from 97 s (72 k-points, 8 steps) to 4.8 min (180 k-points, 17 steps) on 16 vCPUs, summing to 14 min.", "Our DFT code, RPBE single point with band energies, 2 runs (20 atoms, 180 k-points, spin-polarised): 15 s (bands at 39 k-points) and 50 s (bands at 165 k-points) on 16 vCPUs.", "Together these used 6.4 vCPU-hours."]}}